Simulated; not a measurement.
{"formula": "Mg5SnBr12", "space_group": "C2/m", "property": "Mössbauer parameters", "of": {"nucleus": "119Sn"}, "method": {"name": "r²SCAN+rVV10", "program": "dft", "known_error": "In our tests its isomer shifts missed 27 measured ones by 0.12 mm/s on average, and its splittings were typically a quarter off, and too large for tin(II)."}, "notes": ["The parameters are for atoms at rest. Velocities are for the γ ray of 23.87 keV. The splitting has the sign of eQVzz, for the excited level's tabulated quadrupole moment Q of −132 mb (Stone, IAEA, INDC(NDS)-0833, 2021).", "The isomer shift is against CaSnO₃ or SnO₂, from the density at the nucleus by a straight line that is fitted to the measured shifts of 27 sites. How well it ranks similar crystals hasn't been tested.", "Spin–orbit coupling is left out, which can move the gradients at and beside Sn. In our tests it moved some heavy elements' by next to nothing, and Bi's in Bi₂Se₃ by over half.", "The remaining notes are on the crystal's structure and ground state.", "The gap of a halide in r²SCAN+rVV10 is typically 25 to 35% too narrow, by our tests."], "values": {"sites": {"Sn": {"isomer_shift_mm_per_s": 4.29, "quadrupole_splitting_mm_per_s": -0.16, "Vzz_1e21_V_per_m2": 1.93, "asymmetry": 0.01, "Vzz_axis": "at 57° to its shortest bond (to Br)"}}}, "structure": {"cell": {"a": 6.782, "b": 11.747, "c": 12.746, "beta": 100.22}, "sites": [["Mg", "2a", 0, 0, 0], ["Mg", "4g", 0, 0.3336, 0], ["Mg", "4h", 0, 0.1667, 0.5], ["Sn", "2d", 0, 0.5, 0.5], ["Br", "4i", 0.1761, 0, 0.6256], ["Br", "4i", 0.3732, 0, 0.1182], ["Br", "8j", 0.1281, 0.1664, 0.8836], ["Br", "8j", 0.2248, 0.3171, 0.6256]], "relaxed_in": "r²SCAN+rVV10", "starting_structure": "a calculated one from the Alexandria database"}, "ground_state": {"method": "r²SCAN+rVV10", "program": "dft", "energy_above_hull_meV_per_atom": 22, "magnetic_order": "none"}, "notes_on_the_results": {"notes": ["By Löwdin's projections, Sn's valence shell holds 1.98 s and 1.52 p electrons, of which the p orbital along the axis of Vzz holds 0.47 electrons, and the two across it 0.53 each on average. These counts move charge from anions to cations, so they compare only between sites with like neighbours, and to about 0.03 electron. In our tests an imbalance of under 0.2 electron followed the gradient poorly. In a few test crystals an s electron was worth about +3.6 mm/s of shift, and a p electron −0.4."]}, "run_times": {"this_property": ["r²SCAN+rVV10 single point with electric field gradients (18 atoms, 105 k-points): 7 s on 16 vCPUs (AMD EPYC).", "r²SCAN+rVV10 single point (18 atoms, 105 k-points): 22 s on 16 vCPUs (Intel Xeon).", "Together these used 7.7 vCPU-minutes."]}}